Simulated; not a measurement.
{"material": "amorphous Bi₅₉Nb₄₁ oxide", "nominal_atomic_percent": {"Bi": 20.27, "Nb": 14.09, "O": 65.64}, "how_its_cells_were_made": "The learned potential PET-MAD-S 1.6 cooled 6 melts of about 99 atoms (starting temperature 3700 to 4300 K) at 82 to 94 K/ps, with its pressure corrected to DFT's, to 45% of their starting temperature, and then to 300 K in a few ps. VASP, in r²SCAN+rVV10 without spin, then relaxed each glass's atoms and volume at 0 K. Springs kept the hot anions from pairing. So fast a quench leaves more disorder than a real glass has, and the composition may really crystallise or unmix.", "cell": "Number 6 of 6. One cell's values scatter about the glass's.", "atoms_in_the_cell": {"Bi": 20, "Nb": 14, "O": 65}, "structure": {"method": "A learned potential's quench, last relaxed in r²SCAN+rVV10 by our DFT code.", "cubic_cell_side_angstrom": 11.571, "positions_angstrom": {"Bi": [[10.29, 0.08, 0.76], [4.21, 6.79, 10.76], [9.32, 4.88, 3.18], [3.0, 3.08, 5.56], [3.99, 9.56, 1.1], [7.01, 7.76, 1.9], [1.26, 9.57, 10.39], [0.37, 4.19, 0.18], [4.97, 0.6, 2.86], [6.7, 4.13, 1.05], [1.91, 7.01, 2.55], [4.11, 6.82, 6.84], [0.98, 10.77, 3.33], [0.06, 1.55, 8.36], [5.07, 9.93, 8.31], [5.37, 3.23, 8.84], [11.16, 6.8, 8.66], [9.16, 3.53, 6.75], [8.14, 7.12, 6.8], [2.75, 1.0, 11.31]], "Nb": [[8.74, 9.22, 10.28], [6.83, 0.28, 10.76], [10.28, 8.22, 1.37], [1.69, 9.59, 6.83], [6.21, 5.27, 4.88], [8.35, 6.12, 10.33], [6.79, 9.74, 5.19], [11.33, 2.49, 4.39], [2.13, 4.2, 8.94], [5.88, 1.6, 5.94], [0.57, 6.01, 5.75], [8.62, 0.9, 3.84], [9.11, 3.03, 10.67], [3.43, 3.73, 1.93]], "O": [[1.38, 7.8, 7.15], [7.5, 7.65, 9.66], [0.72, 5.19, 7.83], [8.36, 0.51, 2.11], [7.04, 5.06, 3.07], [2.4, 5.7, 5.71], [8.85, 11.27, 10.76], [5.45, 8.16, 0.28], [4.2, 8.04, 8.93], [4.19, 1.35, 4.75], [11.36, 4.35, 5.3], [7.62, 1.96, 11.33], [11.32, 3.41, 2.81], [3.26, 10.37, 10.8], [10.58, 6.89, 6.61], [6.11, 11.38, 6.36], [3.67, 5.04, 8.05], [0.84, 11.51, 11.23], [5.72, 1.15, 9.56], [1.73, 2.69, 7.67], [9.54, 2.5, 8.94], [10.9, 9.55, 2.52], [9.14, 5.81, 8.54], [5.72, 11.36, 0.53], [7.72, 8.18, 4.82], [9.15, 7.05, 2.33], [4.54, 2.14, 7.22], [1.43, 1.78, 4.65], [4.07, 5.28, 1.21], [3.02, 0.34, 1.75], [5.34, 3.68, 5.17], [7.3, 2.44, 6.86], [0.76, 10.2, 5.35], [3.48, 9.71, 6.59], [2.19, 9.07, 2.8], [2.73, 4.13, 3.54], [2.75, 7.91, 0.27], [5.69, 9.86, 3.79], [7.51, 4.32, 10.29], [7.24, 6.18, 0.45], [10.71, 2.01, 6.45], [8.73, 3.79, 1.39], [9.65, 7.34, 11.01], [10.49, 2.16, 0.04], [6.16, 5.9, 6.83], [0.2, 7.08, 1.25], [0.44, 6.91, 4.12], [2.09, 2.9, 0.91], [1.31, 10.55, 8.4], [10.6, 0.78, 3.73], [9.76, 9.08, 8.83], [6.79, 1.53, 4.18], [9.99, 4.75, 10.73], [4.92, 2.61, 2.03], [6.99, 10.17, 9.72], [8.21, 5.42, 5.4], [3.57, 3.23, 9.93], [0.77, 3.03, 9.96], [4.97, 6.5, 4.49], [8.33, 9.02, 0.84], [1.71, 5.41, 10.37], [10.59, 9.55, 11.41], [8.33, 10.92, 4.86], [9.14, 2.8, 4.49], [6.18, 8.84, 6.87]]}}, "density": {"method": "The volume that VASP's r²SCAN+rVV10 gave after the learned potential's quench.", "known_error": "It was 4% from the measured density (root mean square) in 45 oxide glasses and dense films.", "g_per_cm3": 6.99}, "thermal_conductivity": {"method": "Calculated by the harmonic theory of Allen and Feldman, in r²SCAN+rVV10 without spin, by our plane-wave PAW DFT code. That relaxed the cell's atoms again at its volume, to 0.003 eV/Å, and found its force constants by perturbation theory, at 500 eV and Γ. They were interpolated to 4×4×4 wavevectors, with the long-ranged forces of the Born charges. A mode's diffusivity sums its couplings to the others by the heat flux, and we gave that sum's delta function a Gaussian's standard deviation of 0.91 meV, which is four spacings of the lower half of the modes. The modes have Bose–Einstein statistics, and the structure is frozen at every temperature. Anharmonicity, the long free paths of sound waves, any electrons' heat and a film's interfaces are left out.", "known_error": "It usually reads low, and it failed its check on films. For about 55 bulk oxide glasses at room temperature, it gave a median 0.8 of the measured value, and 0.65 to 1.1 for eight in ten. About a quarter of those were measured as diffusivities, which we multiplied by our own heat capacities. For 19 oxide and nitride films the median was 0.8 too, but that range was 0.5 to 1.6, and it predicted the changes between one laboratory's films no better than assuming none. In–Zn and In–Ga–Zn oxides read 0.45 to 0.75, and no oxide of Hf or Zr could be checked. Other temperatures are nearly unchecked, and the cold values can be much lower still, as Si₃N₄'s was at 100 K.", "at_300_k_w_per_m_k": 0.551, "along_x_y_and_z_at_300_k_w_per_m_k": [0.56, 0.574, 0.518], "by_temperature_w_per_m_k": {"100 K": 0.286, "150 K": 0.386, "200 K": 0.46, "250 K": 0.513, "300 K": 0.551, "400 K": 0.598, "500 K": 0.624, "600 K": 0.64}}, "dielectric_response": {"method": "Perturbation theory in r²SCAN+rVV10 by our DFT code, on a shifted 2×2×2 mesh, with the ions' part from the harmonic modes at Γ. One soft mode can dominate that part in a cell.", "known_error": "These weren't themselves checked against measurements. In 356 oxide cells both constants were a median 2% above those of a method in VASP, whose static constant erred by about 25% against measured oxides. That one was 1.6 to 1.8 times too high for five of nine films with much La or Zr, and only 0.4 to 0.6 of the four highest measured constants, those of Nb₂O₅, SrTa₂O₆, LaLuO₃ and a bismuth borate.", "electronic_dielectric_constant": 4.99, "static_dielectric_constant": 27.9, "mean_born_charges_e": {"Bi": 4.39, "Nb": 5.65, "O": -2.57}}, "run_times": ["r²SCAN+rVV10 relaxation, perturbation theory with a field and Allen–Feldman sums in our DFT code (99 atoms): 831 s on 16 vCPUs (AMD EPYC)."]}